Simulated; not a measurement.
{"formula": "KNaTe", "space_group": "Pnma", "property": "Seebeck coefficient against doping and temperature", "of": {"carriers": "holes"}, "method": {"name": "Boltzmann equation at a constant relaxation time, on HSE06's bands with spin–orbit coupling, as our own script fitted them to its levels and r²SCAN's", "program": "The DFT code and BoltzTraP2 26.3.1", "known_error": "In our only tests with gaps over 1 eV in r²SCAN, on three oxides and TiCoSb, whose gaps reach 2.2 eV, it fell short of all 14 measured coefficients, typically by a third. Our checks add no k-points between the lines that a note describes, so a value can occasionally be off by several times what they show, above all where many bands cross near an edge, as in a supercell."}, "notes": ["Each mass is that of one parabolic band with as many holes and the same conductivity or Seebeck coefficient.", "The values without an axis are for grains of all orientations side by side.", "While one sign of carrier conducts, the coefficient depends on how the relaxation time changes with energy, and not on its length. The second set of values has scattering in proportion to the density of states, which in doped crystals missed measurements by more, nearly always falling short, and sometimes had the wrong sign.", "The highest power factor is sought among the dopings of 10¹⁷ to 10²¹ per cm³ that give the coefficient the carriers' own sign, and leave the Fermi level within 0.5 eV of the gap.", "Doping only moves the Fermi level in the static crystal's bands, which is crude at 10²¹ per cm³. Phonon drag and polarons are left out, and whether the crystal can be so doped or so heated isn't calculated.", "The remaining notes are on the crystal's structure and ground state.", "The gap in r²SCAN+rVV10 is typically 20 to 30% too narrow, by our tests.", "With spin–orbit coupling a gap in r²SCAN+rVV10 is usually too narrow, so it needn't be nearer the real one than the gap without."], "values": {"net_doping_per_cm3": [1e+18, 1e+19, 1e+20, 1e+21], "seebeck_coefficient_microvolt_per_K": {"300 K": [534, 340, 175, 59], "600 K": [657, 460, 269, 104], "900 K": [714, 516, 321, 138]}, "seebeck_coefficient_with_scattering_by_density_of_states_microvolt_per_K": {"300 K": [438, 245, 91, 22], "600 K": [564, 367, 183, 47], "900 K": [633, 435, 242, 75]}, "seebeck_coefficient_by_axis_microvolt_per_K": {"a": {"300 K": [508, 314, 149, 49], "600 K": [628, 431, 242, 83], "900 K": [686, 488, 293, 112]}, "b": {"300 K": [564, 371, 203, 73], "600 K": [689, 491, 299, 127], "900 K": [744, 545, 349, 162]}, "c": {"300 K": [561, 366, 194, 55], "600 K": [668, 470, 276, 100], "900 K": [717, 518, 322, 135]}}, "conductivity_over_relaxation_time_1e18_per_ohm_m_s": {"300 K": [0.021, 0.2, 1.8, 14], "600 K": [0.016, 0.16, 1.5, 12], "900 K": [0.013, 0.13, 1.2, 10]}, "conductivity_over_relaxation_time_by_axis_1e18_per_ohm_m_s": {"a": {"300 K": [0.033, 0.32, 2.5, 15], "600 K": [0.02, 0.2, 1.8, 12], "900 K": [0.014, 0.14, 1.3, 9.7]}, "b": {"300 K": [0.014, 0.14, 1.4, 14], "600 K": [0.014, 0.14, 1.4, 13], "900 K": [0.013, 0.13, 1.3, 12]}, "c": {"300 K": [0.016, 0.16, 1.5, 13], "600 K": [0.014, 0.14, 1.4, 11], "900 K": [0.012, 0.12, 1.1, 9.4]}}, "fermi_level_below_the_valence_band_top_eV": {"300 K": [-0.09, -0.03, 0.04, 0.18], "600 K": [-0.26, -0.14, -0.01, 0.16], "900 K": [-0.45, -0.27, -0.09, 0.13]}, "conductivity_mass_in_electron_masses": {"300 K": [1.3, 1.4, 1.6, 2.0], "600 K": [1.8, 1.8, 1.8, 2.3], "900 K": [2.2, 2.2, 2.3, 2.7]}, "seebeck_mass_in_electron_masses": {"300 K": [1.4, 1.4, 1.7, 2.0], "600 K": [1.8, 1.8, 1.8, 1.9], "900 K": [1.8, 1.8, 1.9, 1.8]}, "highest_power_factor_over_relaxation_time_1e10_W_per_m_K2_s": {"300 K": 6.8, "600 K": 16, "900 K": 21}, "doping_at_that_power_factor_per_cm3": {"300 K": 4e+20, "600 K": 5e+20, "900 K": 6e+20}, "seebeck_coefficient_at_that_power_factor_microvolt_per_K": {"300 K": 109, "600 K": 156, "900 K": 176}, "gap_of_these_bands_eV": 2.67}, "structure": {"cell": {"a": 8.497, "b": 5.112, "c": 9.17}, "sites": [["K", "4c", 0.0104, 0.25, 0.1895], ["Na", "4c", 0.1479, 0.25, 0.5753], ["Te", "4c", 0.2773, 0.25, 0.8959]], "relaxed_in": "r²SCAN+rVV10", "starting_structure": "a measured one from the Crystallography Open Database"}, "ground_state": {"method": "r²SCAN+rVV10", "program": "dft", "energy_above_hull_meV_per_atom": 0, "magnetic_order": "none"}, "notes_on_the_results": {"notes": ["The bands are r²SCAN's, corrected by a fit to HSE06's own levels at 36 k-points. Near the edges the fit misses a point that is left out of it by about 3 meV, on average.", "The bands have a gap of 2.67 eV, against a gap of 2.52 eV in r²SCAN with spin–orbit coupling.", "Within 0.3 eV of their top, the valence bands have maxima at Γ (one valley) and at Γ (one valley, 0.07 eV lower).", "The sums count the calculated bands' states within 1.2 eV of the band edges, with BoltzTraP2's limit on the Fermi function's argument (fd._FD_XMAX) set to 60. For the second set, our script finds the mean squared velocity at each energy in bins of 0.005 meV, on up to eight randomly shifted k-meshes.", "BoltzTraP2 interpolated the bands from 232 k-points that symmetry leaves distinct, and misses further points near the edges by about 2 meV. The crystal's lattice planes lie up to 9.2 Å apart, so each k-point near a band edge was put on a line of 12 across the zone, at right angles to those planes. As a check, the sums were repeated with lines of half as many, and with a Fourier series that is smoother from one line to the next, each time with other random shifts. That changes the given tables of Seebeck coefficients and conductivities by 2% or less, with a coefficient's size taken as at least 86 μV/K and at most 500.", "The remaining notes are on the crystal's structure and ground state.", "An estimate puts this formula's other structure higher. It rests on a stored DFT result in the DFT code's r²SCAN, shifted by a fit to the scale of the DFT code's r²SCAN+rVV10. Only the shift depends on a structure that a learned potential relaxed."]}, "run_times": {"this_property": ["r²SCAN single point, 2 runs (12 atoms): 5 s (24 k-points) and 12 s (90 k-points) on 4 vCPUs.", "r²SCAN single point with band energies (12 atoms, 24 k-points, bands at 54 k-points): 8 s on 16 vCPUs (AMD EPYC).", "r²SCAN single point with band energies (12 atoms, 24 k-points, bands at 4 k-points): 8 s on 4 vCPUs (Intel Xeon 6975P-C).", "r²SCAN+SOC single point with band energies, 4 runs (12 atoms, 24 k-points): from 11 s (bands at 6 k-points) to 29 s (bands at 41 k-points) on 16 vCPUs, summing to 75 s.", "Gaussian-process model of a hybrid's correction to the bands, 3 runs: 1 s each on 4 vCPUs (AMD EPYC), summing to 3 s.", "HSE06+SOC single point with band energies, 2 runs (12 atoms, 8 k-points, light settings): 1.8 min (bands at 12 k-points) and 2.5 min (bands at 18 k-points) on 16 vCPUs (AMD EPYC).", "r²SCAN+SOC single point with band energies, 2 runs (12 atoms, 24 k-points, bands at 82 k-points): 3.5 to 4.1 min each on 16 vCPUs (Intel Xeon).", "BoltzTraP2, band interpolation and Boltzmann transport, 3 runs (12 atoms, 12 bands): from 14 s to 16 s (both of those: 232 irreducible k-points) on 4 vCPUs (Intel Xeon), summing to 44 s.", "BoltzTraP2, band interpolation and search for valleys (12 atoms, 12 bands, 74 irreducible k-points): 4 s on 4 vCPUs (Intel Xeon).", "Together these used 3.6 vCPU-hours."]}}